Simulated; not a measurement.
{"formula": "C4H3FN2O2", "space_group": "P2_1/c", "property": "effective masses", "method": {"name": "r²SCAN+rVV10 without spin–orbit coupling or phonons, as the bare bands' conductivity masses, averaged over each edge's carriers at 300 K", "program": "The DFT code and BoltzTraP2 26.3.1"}, "notes": ["A carrier's mass is the harmonic mean over directions.", "The distance to the next band is the least at one k-point, among the states within 0.1 eV of the edge.", "Coordinates of k are in the reciprocal axes of the conventional cell.", "The remaining notes are on the crystal's structure and ground state.", "In a crystal of molecules, the gap in r²SCAN+rVV10 was typically 35 to 45% narrower than by G₀W₀ in our tests."], "structure": {"cell": {"a": 4.853, "b": 14.868, "c": 6.427, "beta": 106.58}, "sites": [["C", "4e", 0.0944, 0.1823, 0.4029], ["C", "4e", 0.1088, 0.0266, 0.3113], ["C", "4e", 0.1739, 0.6904, 0.233], ["C", "4e", 0.3244, 0.6155, 0.3543], ["H", "4e", 0.2107, 0.2387, 0.4937], ["H", "4e", 0.2619, 0.0204, 0.901], ["H", "4e", 0.4335, 0.0918, 0.5286], ["O", "4e", 0.2328, 0.5463, 0.8252], ["O", "4e", 0.4265, 0.1183, 0.0249], ["N", "4e", 0.1656, 0.5373, 0.3216], ["N", "4e", 0.2294, 0.1012, 0.4264], ["F", "4e", 0.3143, 0.731, 0.7562]], "relaxed_in": "r²SCAN+rVV10", "starting_structure": "a measured one from the Crystallography Open Database"}, "values": {"electron_mass_mₑ": 4.4, "electron_masses_by_direction_mₑ": {"along b": 3.1, "at 3° from the normal to the bc plane": 3.6, "at 3° from c": 13}, "electron_density_of_states_mass_mₑ": 5.9, "effective_density_of_conduction_states_at_300_K_per_cm3": 3.6e+20, "conduction_bottom_at": "zone-boundary point k = (0.5, 0, 0)", "distance_to_the_next_conduction_band_eV": 0.0, "hole_mass_mₑ": 13, "hole_masses_by_direction_mₑ": {"along b": 6.3, "at 16° from c": 22, "at 16° from the normal to the bc plane": 30}, "hole_density_of_states_mass_mₑ": 15, "effective_density_of_valence_states_at_300_K_per_cm3": 1.4e+21, "valence_top_at": "near k = (0.11, 0, 0.2)", "distance_to_the_next_valence_band_eV": 0.0}, "ground_state": {"method": "r²SCAN+rVV10", "program": "dft", "energy_above_hull_meV_per_atom": 178, "magnetic_order": "none"}, "notes_on_the_results": {"notes": ["The remaining notes are on the crystal's structure and ground state.", "Its volume ends 8% smaller than in the measured structure from which it began. The calculation leaves out thermal and zero-point expansion."], "on_the_method": {"known_error": "We have no test on crystals of molecules or on bands as narrow as its electrons' and holes', whose masses depend strongly on the functional, and whose real carriers often hop as small polarons."}}, "run_times": {"this_property": ["r²SCAN+rVV10 single point with band energies, 7 runs (48 atoms, 20 k-points): from 4 s (bands at 2 k-points) to 81 s (bands at 285 k-points) on 16 vCPUs, summing to 3.4 min.", "BoltzTraP2, band interpolation and Boltzmann transport (48 atoms, 8 bands, 589 irreducible k-points): 18 s on 4 vCPUs (AMD EPYC).", "Together these used 56 vCPU-minutes."]}}